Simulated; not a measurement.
{"step": "MoO2I2* → MoO2I* + I*", "covered_by": "CO*, 8 in the cell, or 7.2 a nm²", "face": "Mo(321)", "about": "Part of a network of reactions for the thermal atomic layer deposition of Mo on itself. The slab was cut from the crystal at rev-vdW-DF2's lattice (a = 3.149 Å), and is 8.2 Å thick, with its lowest 45% of atoms held. It has narrow (110) terraces, between close-packed steps. In rev-vdW-DF2's tests of this slab with Cl, CO and an adatom, a finer k-mesh than the energies' moved an energy of adsorption by up to 0.02 eV (0.9%), a wider cell (where the site was the same) by 0.010 eV (0.5%), and more held layers by 0.007 eV (0.4%), where the percentages are of those energies' mean size.", "method": "Plane-wave PAW DFT in our DFT code. rev-vdW-DF2 made the structures and vibrations, from starts that learned potentials proposed, and r²SCAN+rVV10, optB88-vdW and RPBE are single points on those structures. optB88-vdW is close kin to rev-vdW-DF2, so their agreement shows little. RPBE has no dispersion, so it binds large fragments too weakly, to the slab and to each other. A star marks what is adsorbed. Energies are electronic, with no zero-point energy unless they say so. PET-MAD ran with D3 dispersion. The slab is Mo66, with its lowest 30 atoms held, in a cell of 1.11 nm² by 25 Å, with a dipole correction. Its k-mesh is 2×2 shifted for structures and 3×3 for energies, which are extrapolated from a Gaussian smearing of 0.2 eV. Each energy had a search for lower electronic states. rev-vdW-DF2's also tested for a magnet, and the other methods have spin only where it found one. In a bond or a structure the slab's atoms are marked (s) and the layer's (l), and z is from the slab's highest atom under the layer alone. Atoms count as bonded within 1.22 times the sum of their covalent radii plus 0.1 Å, and hollows of different stacking aren't told apart. Wavenumbers are with the slab held still, so by the reduced mass the stretch of a bond to one of its atoms is too low, by up to about half where that atom is much the lighter. The layer is held still too, so the stretch of a heavy atom's bond to one of its light atoms can be several times too low. The layer's copies are spectators, and whatever the equation names is added to them. Every structure has that same count, which stay whole on the slab but are arranged anew, and its energy is taken against the layer alone, as its own search arranged it, which needn't be the lowest way. What is added can squeeze the spectators into the rest of a small cell, which can cost more than on a wide face at this coverage. Only a metal atom that is added, bare or in a complex, may bond to spectators, and not if one of its ligands is their like. Any other bond to one counts as another species, and so as another step. Whether such a layer would form, or last at a process's temperature, isn't tested here. Each reactant and product is at its lowest found, in a cell of its own with the whole layer. But MoO2I2* was sought by landing the free molecule, so a lower form may lie behind a barrier. A path may pass through such a form, and the values still count from the given one.", "the_layer_alone_in_rev-vdW-DF2": {"copies_by_their_bonds": {"C to 4 Mo; O to 1 Mo": 4, "C to 3 Mo; O to 2 Mo": 2, "C to 2 Mo; O to 1 Mo": 1, "C to 2 Mo": 1}}, "search": "The learned potential PET-MAD began 18 scans and 40 guesses with the bonds half made, tried tops in 80 further arrangements of the spectators, and refined the lowest. DFT tried 2 of its lowest paths, and a lower one may exist. Moves between sites, of the spectators too, are taken to be faster than the step.", "known_errors": ["Against 15 barriers of small molecules on Ru, Rh, Ir and NiAl, derived from measurements (three are those of functionals that match molecular beams, one of them RPBE), the mean absolute error was 0.41 eV (46% of the mean size) in rev-vdW-DF2, 0.50 (55%) in r²SCAN+rVV10, 0.35 (39%) in optB88-vdW and 0.16 (18%) in RPBE. On average rev-vdW-DF2 put the 7 from the gas 0.56 eV (77%) too low, the 5 splittings on the surface 0.29 eV (31%) too low and the 3 recombinations 0.28 eV (22%) too high. In rev-vdW-DF2, 29 differences between them of over 0.2 eV (0.87 on average) were 58% off, and 86% had the right sign. So rev-vdW-DF2 missed our pass mark (0.2 eV and 25%, with differences under 50% off and 85% right in sign). RPBE met it. Trends between faces are barely tested. No measured case had a halogen, a precursor or a large ligand, or was on Mo or a silicide.", "In all 26 whole reactions that were checked against tabulated enthalpies (of metal halides, carbonyls and RuO₄), all four methods put the way from the gaseous precursor to the film too far uphill, by a mean 1.6 to 1.9 eV a molecule (47% to 57% of the mean size). Their spread doesn't show this error, and how it's shared among the steps is unknown.", "That check is of clean faces. Among spectators only two values were checked, water's binding among O on Ru and CO's barrier to burning among O on Rh (with 0.44 of a layer, against the measured 0.5), and the mean absolute error was 0.18 eV (20% of the mean size) in rev-vdW-DF2, 0.33 (37%) in r²SCAN+rVV10, 0.18 (21%) in optB88-vdW and 0.27 (30%) in RPBE. These are too few for a pass.", "A lower arrangement may exist. A fragment that is no step's reactant has seldom had such a start.", "Of 161 random states and tops on covered faces, a search twice as long from another seed found one lower by over 0.1 eV for 29 (18%), by 1.12 eV at most, and only a higher one for 25. It found one for 1 of the 2 that had none.", "In 14 random cases with no spin in the narrower cells, VASP's r²SCAN+rVV10 gave the saddles' heights over their two ends within 0.008 eV of this program's on average (1.0% of their mean size), and 0.04 eV at worst."], "outcome": "The top is a saddle that was converged on DFT's forces, with a negative curvature along its mode. DFT relaxations from its two sides gave the structures before and after it. Those could stop at 0.05 eV/Å, so either may be a shelf and no true minimum.", "top_above_the_reactants_eV": {"covered": {"rev-vdW-DF2": 0.1, "r²SCAN+rVV10": -0.02, "optB88-vdW": 0.05, "RPBE": 0.15, "range": "0.17 eV, of values near zero (0.12 eV without RPBE)"}, "clean": {"rev-vdW-DF2": 0.19, "r²SCAN+rVV10": 0.18, "optB88-vdW": 0.2, "RPBE": 0.15}}, "top_above_the_free_molecule_eV": {"covered": {"rev-vdW-DF2": -4.59, "r²SCAN+rVV10": -5.06, "optB88-vdW": -4.59, "RPBE": -2.02, "range": "3.04 eV, 75% of their mean size (0.47 eV without RPBE)", "signs": "agree"}, "clean": {"rev-vdW-DF2": -6.87, "r²SCAN+rVV10": -7.64, "optB88-vdW": -6.7, "RPBE": -4.66}}, "rise_of_the_top_from_the_clean_face_eV": {"rev-vdW-DF2": 2.28, "r²SCAN+rVV10": 2.58, "optB88-vdW": 2.11, "RPBE": 2.64, "range": "0.53 eV, 22% of their mean size (0.47 eV without RPBE)", "signs": "agree"}, "entrance": "PET-MAD pressed the molecule through the layer onto the slab and lifted it off in several ways, and DFT relaxed only the highest point of the lowest one or two, with the height of its centre held and springs that keep its bonds from stretching far, which can raise it. A point whose layer then moved by over 0.8 Å is passed over, so the easiest way in may be lower. It lay 4.4 Å from the slab, and at -0.52 eV against the free molecule in rev-vdW-DF2. So no clear barrier over the gas was seen, but the potential may hide one further in. The layer moved by up to 0.3 Å in that relaxation, so a point further in may lie higher.", "rates": {"about": "By transition-state theory, at kT/h over the highest in free energy of the top and the two sides, with no tunnelling, diffusion or count of equivalent paths. Where two fragments meet, a constant is per site, and is to be multiplied by both coverages. The adsorbate's atoms vibrate harmonically on a rigid slab, with imaginary modes and those under 50 cm⁻¹ raised to that, which understates the entropy of what is loosely bound. They leave out the layer's own vibrations and the entropy of its arrangements. The products apart have no energy here, so no rise to them is counted.", "°C": [200, 300, 400], "forward": {"rev-vdW-DF2_zero_point_change_to_the_top_eV": -0.01, "rev-vdW-DF2_prefactor_over_the_top_at_300_°C_per_s": "1.8e+12", "log10_rate_constant_per_s": {"rev-vdW-DF2": [11.3, 11.4, 11.6], "r²SCAN+rVV10": [12.5, 12.5, 12.5], "optB88-vdW": [11.8, 11.9, 12.0], "RPBE": [10.8, 11.0, 11.2], "range": [1.7, 1.5, 1.3], "range_without_RPBE": [1.2, 1.1, 0.9]}}, "from_the_gas": {"about": "Of an ideal gas that is trapped at every collision, and then either leaves or takes this step, on 15 sites a nm². It assumes a free way to where the path begins, which may be a ready hole in the layer, so the real chance may be orders of magnitude lower.", "collisions_per_site_and_s_at_10_Pa": [4100.0, 3800.0, 3500.0], "log10_chance_per_collision_if_the_way_in_is_free": {"rev-vdW-DF2": [0.0, 0.0, 0.0], "r²SCAN+rVV10": [0.0, 0.0, 0.0], "optB88-vdW": [0.0, 0.0, 0.0], "RPBE": [0.0, 0.0, 0.0], "range": [0.0, 0.0, 0.0], "range_without_RPBE": [0.0, 0.0, 0.0]}}}, "in_rev-vdW-DF2": {"apart": {"MoO2I2*": "Mo to 6 Mo; I to 1 Mo; I to 3 Mo; O to 3 Mo; O to 2 Mo"}, "along_the_path": {"before": {"eV_against_the_top_on_the_structures_mesh": -0.05, "parting_Mo1–I2_Å": 2.99, "bonded": "Mo to 5 Mo; I to 3 Mo; I to 1 Mo; O to 2 Mo; O to 3 Mo"}, "top": {"eV_against_the_top_on_the_structures_mesh": 0.0, "parting_Mo1–I2_Å": 3.48, "bonded": "Mo to 5 Mo; I to 2 Mo; I to 1 Mo; O to 2 Mo; O to 3 Mo"}, "after": {"eV_against_the_top_on_the_structures_mesh": -0.15, "parting_Mo1–I2_Å": 4.28, "bonded": "Mo to 5 Mo; I to 3 Mo; I to 1 Mo; O to 2 Mo; O to 3 Mo"}}, "at_the_top": {"bonds_to_the_slab_Å": {"Mo1–Mo(s)": [2.52, 2.74, 2.81, 3.04, 3.18], "I2–Mo(s)": [2.81, 2.83], "I3–Mo(s)": [2.85], "O4–Mo(s)": [2.02, 2.06], "O5–Mo(s)": [2.1, 2.1, 2.11]}, "own_bonds_Å": {"Mo1–I3": 2.76, "Mo1–O4": 2.05, "Mo1–O5": 2.05}, "bader_charge_e": -1.83, "bader_charges_e": {"Mo1": 0.89, "I2": -0.28, "I3": -0.3, "O4": -1.03, "O5": -1.1}, "work_function_eV": {"the_layer_alone": 5.71, "with_it": 5.4}, "wavenumbers_cm-1": "2 66 77 92 106 123 132 166 207 300 383 439 443 472 523", "to_the_nearest_spectators_Å": ["O5–C(l) 2.91", "I3–O(l) 3.22", "I2–C(l) 3.26"], "structure_Å": "Mo1 0.00 0.00 0.80; I2 3.29 0.48 1.83; I3 0.46 -1.88 2.76; O4 -2.03 -0.02 1.12; O5 -0.50 1.81 -0.01; Mo(s) 0.42 -0.76 -1.79; Mo(s) -1.57 1.16 -1.70; Mo(s) 1.34 1.66 -1.01; Mo(s) 0.86 -2.83 0.11; Mo(s) -1.69 -1.60 -0.16; Mo(s) 3.30 -0.10 -0.91; Mo(s) 4.30 2.27 -0.11; Mo(s) -3.60 0.45 -0.06; Mo(s) -0.52 3.67 -0.99; C(l) -3.14 2.96 0.38; O(l) 2.87 -3.09 1.01; C(l) 4.32 3.55 1.50"}}, "doubts": ["Some of these results are doubtful; see the notes after them."], "notes_on_the_results": {"doubts": ["On PET-MAD 11 of 56 starts of MoO2I2* broke up, so it may split where it reaches the slab, as most of those starts put it in a ready hole in the layer. Its state is only the lowest that stayed whole.", "On PET-MAD 84 of 112 starts of MoO2I2* on the clean face broke up, so it may split as it lands. Its state is only the lowest that stayed whole.", "On a rigid slab the saddle has no imaginary mode, so its lowest one is left out of the rates.", "The top, with the layer, moves an atom of the slab by about 0.85 Å, so it doesn't simply lie on the face as that was cut."]}, "run_times": ["a search for a fragment's layers with the learned potential PET-MAD (110 atoms): 4,876 s on 16 vCPUs (AMD EPYC).", "anneals by molecular dynamics, and relaxations with a learned potential, and not DFT (82 atoms): 76 s on one shared H100.", "relaxations with a learned potential, and not DFT (82 atoms): 2 s on one shared H100.", "rev-vdW-DF2 relaxation of a slab in our DFT code, 5 runs (82 atoms): 141 to 314 s each on 16 vCPUs (AMD EPYC, Intel Xeon).", "rev-vdW-DF2 single point on a slab in our DFT code, with a search for lower electronic states, 3 runs (82 to 87 atoms): 53 to 463 s each on 16 vCPUs (AMD EPYC).", "a search for a fragment's poses with the learned potential PET-MAD (71 atoms): 1,011 s on 16 vCPUs (AMD EPYC).", "a search for a step's saddles with the learned potential PET-MAD, 2 runs (71 to 87 atoms): 513 to 1,581 s each on 16 vCPUs (AMD EPYC, Intel Xeon).", "a search for a fragment's poses among spectators with the learned potential PET-MAD (87 atoms): 797 s on 16 vCPUs (AMD EPYC).", "rev-vdW-DF2 search for a saddle and its ends in our DFT code, with the learned potential PET-MAD choosing the steps (87 atoms): 1,999 s on 16 vCPUs (Intel Xeon).", "r²SCAN+rVV10 single point on a slab in our DFT code, with a search for lower electronic states, 2 runs (82 to 87 atoms): 143 to 192 s each on 16 vCPUs (AMD EPYC).", "optB88-vdW single point on a slab in our DFT code, with a search for lower electronic states, 2 runs (82 to 87 atoms): 88 to 89 s each on 16 vCPUs (AMD EPYC).", "RPBE single point on a slab in our DFT code, with a search for lower electronic states, 2 runs (82 to 87 atoms): 74 to 77 s each on 16 vCPUs (AMD EPYC, Intel Xeon).", "rev-vdW-DF2 force constants of an adsorbate by finite differences in our DFT code (87 atoms): 428 s on 16 vCPUs (AMD EPYC)."]}